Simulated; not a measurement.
{"formula": "Mg8AuSn2", "space_group": "Immm", "property": "Mössbauer parameters", "of": {"nucleus": "119Sn"}, "method": {"name": "r²SCAN", "program": "dft", "known_error": "In our tests its isomer shifts missed 27 measured ones by 0.12 mm/s on average, and its splittings were typically a quarter off, and too large for tin(II)."}, "notes": ["The parameters are for atoms at rest. Velocities are for the γ ray of 23.87 keV. The splitting has the sign of eQVzz, for the excited level's tabulated quadrupole moment Q of −132 mb (Stone, IAEA, INDC(NDS)-0833, 2021).", "The isomer shift is against CaSnO₃ or SnO₂, from the density at the nucleus by a straight line that is fitted to the measured shifts of 27 sites. How well it ranks similar crystals hasn't been tested.", "Spin–orbit coupling is left out, which can move the gradients at and beside Au and Sn. In our tests it moved some heavy elements' by next to nothing, and Bi's in Bi₂Se₃ by over half."], "values": {"sites": {"Sn": {"isomer_shift_mm_per_s": 1.96, "quadrupole_splitting_mm_per_s": 0.16, "Vzz_1e21_V_per_m2": -1.79, "asymmetry": 0.65, "Vzz_axis": "along c"}}}, "structure": {"cell": {"a": 4.926, "b": 6.686, "c": 14.626}, "sites": [["Mg", "4g", 0, 0.234, 0], ["Mg", "4i", 0, 0, 0.1817], ["Mg", "8l", 0, 0.2433, 0.3624], ["Au", "2b", 0, 0.5, 0.5], ["Sn", "4j", 0.5, 0, 0.3206]], "relaxed_in": "r²SCAN", "starting_structure": "a calculated one from the Alexandria database"}, "ground_state": {"method": "r²SCAN", "program": "dft", "energy_above_hull_meV_per_atom": 86, "magnetic_order": "none"}, "notes_on_the_results": {"notes": ["At Sn, a coarser mesh of k-points changes the quadrupole splitting by 0.02 mm/s.", "By Löwdin's projections, Sn's valence shell holds 1.79 s and 4.41 p electrons, of which the p orbital along the axis of Vzz holds 1.49 electrons, and the two across it 1.46 each on average. These counts move charge from anions to cations, so they compare only between sites with like neighbours, and to about 0.03 electron. In our tests an imbalance of under 0.2 electron followed the gradient poorly. In a few test crystals an s electron was worth about +3.6 mm/s of shift, and a p electron −0.4.", "The remaining notes are on the crystal's structure and ground state.", "The crystal's relaxation began in space group C2/m with 11 atoms in the primitive cell, and ended within 0.03 Å of the higher symmetry of space group Immm."]}, "run_times": {"this_property": ["r²SCAN single point with electric field gradients, 2 runs (11 atoms): 12 s (384 k-points) and 21 s (960 k-points) on 16 vCPUs (AMD EPYC).", "r²SCAN single point (11 atoms, 384 k-points): 13 s on 16 vCPUs (AMD EPYC).", "Together these used 12 vCPU-minutes."]}}